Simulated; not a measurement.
{"material": "amorphous Hf₀.₈Si₀.₂O₁.₂₂N₀.₅₂ on GaN", "family": "amorphous insulators on GaN and silicon carbide", "design": {"channel": "GaN", "host": "Hf", "guest": "Si", "share": 0.2, "nitrogen": 0.3}, "what": "one periodic stack of amorphous Hf₀.₈Si₀.₂O₁.₂₂N₀.₅₂ and GaN(0001), with two interfaces", "formula": "Ga120Hf33H18N144O55Si8", "method": "Quenched from the melt with the learned potential PET-MAD, and partly relaxed in r²SCAN with the channel's inner planes held. The barriers use this stack's line-up, HSE06 edges for the channel, and dielectric-dependent PBE0 edges for the vibrating glass. The channel is two mirrored halves, whose backs are capped with hydrogen and face each other across a gap.", "check_against_measurements": {"summary": "Barriers for holes were compared with 18 photoemission values from three groups, mostly of simple oxides on GaN. A change of insulator within one group's values was 0.63 eV off, against 1.03 eV for predicting no change, but among the metal oxides alone it was hardly better than predicting no change. Barriers for electrons failed the same check (1.6 eV off, no better than no change), and oxynitrides, the interface's own dipole and the other properties are unchecked.", "properties": {"barrier for holes": {"bar": "missed, with an error in a change of 0.63 eV, where 0.5 was allowed and predicting no change gives 1.03", "least_change_taken_as_resolved": "0.65 eV"}}, "failed": {"barrier for electrons": "an error in a change of 1.63 eV, against a bar of 0.50 and 1.60 for predicting no change"}}, "known_limit": "Against 12 measured cases on GaN and SiC, ten of this method's conduction edges were within about 0.8 eV, as often high as low. MgO's was about 3 eV too low, and that of an oxide of Al and Ti 1.5 eV too high. So a change in the barrier for electrons between insulators was no better than predicting none.", "caveats": ["By our own rule, a cell is partly crystallised if its cations' strongest Bragg peak is over half a perfect crystal's. Glassy ones have 0.15 to 0.4 of it, and some lie between.", "The hybrid's gaps of these glasses can miss those of real films by about 2 eV either way. Silica's is 9.9 eV against a measured 8.9 (Afanas'ev and Stesmans, 2000), and MgO's barriers on GaN are 2.3 eV for holes and 0.1 for electrons, against a measured 1.2 and 2.8 (Supardan and colleagues, 2019)."], "against_photoemission": "This very pair wasn't compared. In the check's HfO₂ on GaN, the barrier for holes is 0.31 eV above the median of 2 series of measurements (whose values span 1.3 eV). Nitrogen moves the valence edge, and this design may miss by another amount.", "quench_ps": 13.8, "partly_crystallised": false, "strongest_bragg_peak_of_the_cations": 0.304, "barriers_ev": {"electrons": 0.686, "holes": 0.899}, "r2scan_gap_at_one_k_point_ev": 1.969, "largest_force_left_ev_angstrom": 0.108, "structure_from_learned_potential": {"lattice_angstrom": [[9.567, 5.524, 0.0], [-9.567, 5.524, 0.0], [0.0, 0.0, 46.444]], "sites_fractional": [["Ga", 0.0006, 0.5001, 0.6037], ["Ga", 0.1709, 0.8415, 0.6029], ["Ga", 0.9927, 0.998, 0.6033], ["Ga", 0.1632, 0.3323, 0.6044], ["Ga", 0.3322, 0.6665, 0.605], ["Ga", 0.3353, 0.1721, 0.6064], ["Ga", 0.4966, 0.502, 0.6004], ["Ga", 0.6584, 0.835, 0.6052], ["Ga", 0.5006, 0.0033, 0.6026], ["Ga", 0.6657, 0.3392, 0.6054], ["Ga", 0.8355, 0.6687, 0.6039], ["Ga", 0.8318, 0.1695, 0.6078], ["N", 0.1669, 0.6705, 0.5912], ["N", 0.3348, 0.0072, 0.5895], ["N", 0.1636, 0.1642, 0.5917], ["N", 0.3282, 0.4997, 0.5892], ["N", 0.4972, 0.8326, 0.5893], ["N", 0.4991, 0.3353, 0.5893], ["N", 0.6684, 0.6727, 0.5917], ["N", 0.8264, 0.0005, 0.5912], ["N", 0.6695, 0.1735, 0.5915], ["N", 0.8338, 0.5026, 0.59], ["N", 0.0, 0.8354, 0.5899], ["N", 0.9966, 0.3309, 0.5908], ["Ga", 0.167, 0.6671, 0.5486], ["Ga", 0.3337, 0.0017, 0.5481], ["Ga", 0.1672, 0.1665, 0.549], ["Ga", 0.3318, 0.5, 0.5478], ["Ga", 0.4996, 0.8328, 0.5479], ["Ga", 0.4999, 0.3323, 0.548], ["Ga", 0.6677, 0.6685, 0.5485], ["Ga", 0.8318, 0.0005, 0.5489], ["Ga", 0.6681, 0.1683, 0.5491], ["Ga", 0.833, 0.4998, 0.5483], ["Ga", 0.0002, 0.8336, 0.548], ["Ga", 0.999, 0.3321, 0.5487], ["N", 0.0, 0.5, 0.5344], ["N", 0.1667, 0.8333, 0.5344], ["N", 0.0, 0.0, 0.5344], ["N", 0.1667, 0.3333, 0.5344], ["N", 0.3333, 0.6667, 0.5344], ["N", 0.3333, 0.1667, 0.5344], ["N", 0.5, 0.5, 0.5344], ["N", 0.6667, 0.8333, 0.5344], ["N", 0.5, 0.0, 0.5344], ["N", 0.6667, 0.3333, 0.5344], ["N", 0.8333, 0.6667, 0.5344], ["N", 0.8333, 0.1667, 0.5344], ["Ga", 0.0, 0.5, 0.4923], ["Ga", 0.1667, 0.8333, 0.4923], ["Ga", 0.0, 0.0, 0.4923], ["Ga", 0.1667, 0.3333, 0.4923], ["Ga", 0.3333, 0.6667, 0.4923], ["Ga", 0.3333, 0.1667, 0.4923], ["Ga", 0.5, 0.5, 0.4923], ["Ga", 0.6667, 0.8333, 0.4923], ["Ga", 0.5, 0.0, 0.4923], ["Ga", 0.6667, 0.3333, 0.4923], ["Ga", 0.8333, 0.6667, 0.4923], ["Ga", 0.8333, 0.1667, 0.4923], ["N", 0.1667, 0.6667, 0.4785], ["N", 0.3333, 1.0, 0.4785], ["N", 0.1667, 0.1667, 0.4785], ["N", 0.3333, 0.5, 0.4785], ["N", 0.5, 0.8333, 0.4785], ["N", 0.5, 0.3333, 0.4785], ["N", 0.6667, 0.6667, 0.4785], ["N", 0.8333, 1.0, 0.4785], ["N", 0.6667, 0.1667, 0.4785], ["N", 0.8333, 0.5, 0.4785], ["N", 0.0, 0.8333, 0.4785], ["N", 1.0, 0.3333, 0.4785], ["Ga", 0.1667, 0.6667, 0.4364], ["Ga", 0.3333, 1.0, 0.4364], ["Ga", 0.1667, 0.1667, 0.4364], ["Ga", 0.3333, 0.5, 0.4364], ["Ga", 0.5, 0.8333, 0.4364], ["Ga", 0.5, 0.3333, 0.4364], ["Ga", 0.6667, 0.6667, 0.4364], ["Ga", 0.8333, 1.0, 0.4364], ["Ga", 0.6667, 0.1667, 0.4364], ["Ga", 0.8333, 0.5, 0.4364], ["Ga", 0.0, 0.8333, 0.4364], ["Ga", 1.0, 0.3333, 0.4364], ["N", 0.0, 0.5, 0.4226], ["N", 0.1667, 0.8333, 0.4226], ["N", 0.0, 0.0, 0.4226], ["N", 0.1667, 0.3333, 0.4226], ["N", 0.3333, 0.6667, 0.4226], ["N", 0.3333, 0.1667, 0.4226], ["N", 0.5, 0.5, 0.4226], ["N", 0.6667, 0.8333, 0.4226], ["N", 0.5, 0.0, 0.4226], ["N", 0.6667, 0.3333, 0.4226], ["N", 0.8333, 0.6667, 0.4226], ["N", 0.8333, 0.1667, 0.4226], ["Ga", 0.0, 0.5, 0.3804], ["Ga", 0.1667, 0.8333, 0.3804], ["Ga", 0.0, 0.0, 0.3804], ["Ga", 0.1667, 0.3333, 0.3804], ["Ga", 0.3333, 0.6667, 0.3804], ["Ga", 0.3333, 0.1667, 0.3804], ["Ga", 0.5, 0.5, 0.3804], ["Ga", 0.6667, 0.8333, 0.3804], ["Ga", 0.5, 0.0, 0.3804], ["Ga", 0.6667, 0.3333, 0.3804], ["Ga", 0.8333, 0.6667, 0.3804], ["Ga", 0.8333, 0.1667, 0.3804], ["N", 0.1667, 0.6667, 0.3666], ["N", 0.3333, 1.0, 0.3666], ["N", 0.1667, 0.1667, 0.3666], ["N", 0.3333, 0.5, 0.3666], ["N", 0.5, 0.8333, 0.3666], ["N", 0.5, 0.3333, 0.3666], ["N", 0.6667, 0.6667, 0.3666], ["N", 0.8333, 1.0, 0.3666], ["N", 0.6667, 0.1667, 0.3666], ["N", 0.8333, 0.5, 0.3666], ["N", 0.0, 0.8333, 0.3666], ["N", 1.0, 0.3333, 0.3666], ["H", 0.3333, 1.0, 0.3447], ["H", 0.1667, 0.1667, 0.3447], ["H", 0.3333, 0.5, 0.3447], ["H", 0.5, 0.8333, 0.3447], ["H", 0.6667, 0.6667, 0.3447], ["H", 0.6667, 0.1667, 0.3447], ["H", 0.8333, 0.5, 0.3447], ["H", 0.0, 0.8333, 0.3447], ["H", 1.0, 0.3333, 0.3447], ["Ga", 0.9956, 0.5009, 0.998], ["Ga", 0.1637, 0.8327, 0.0021], ["Ga", 0.0014, 0.9972, 0.0014], ["Ga", 0.1688, 0.3336, 0.004], ["Ga", 0.3266, 0.668, 0.9994], ["Ga", 0.3303, 0.1619, 0.9985], ["Ga", 0.4985, 0.5012, 0.9974], ["Ga", 0.6628, 0.8322, 0.9999], ["Ga", 0.5018, 0.9993, 0.9994], ["Ga", 0.6615, 0.3328, 0.0002], ["Ga", 0.8302, 0.6661, 0.9992], ["Ga", 0.8331, 0.1693, 0.0018], ["N", 0.16, 0.6644, 0.0138], ["N", 0.3329, 0.9986, 0.0135], ["N", 0.1673, 0.1647, 0.0148], ["N", 0.3341, 0.5045, 0.0139], ["N", 0.4957, 0.832, 0.0141], ["N", 0.4925, 0.3322, 0.0132], ["N", 0.6636, 0.6649, 0.0133], ["N", 0.8334, 0.0005, 0.0137], ["N", 0.6664, 0.1675, 0.0142], ["N", 0.8314, 0.4989, 0.0136], ["N", 0.9966, 0.829, 0.0149], ["N", 0.0008, 0.3378, 0.0137], ["Ga", 0.1658, 0.6657, 0.0559], ["Ga", 0.3339, 0.0004, 0.0557], ["Ga", 0.1674, 0.1658, 0.0564], ["Ga", 0.3352, 0.5019, 0.0558], ["Ga", 0.4995, 0.8333, 0.0557], ["Ga", 0.4987, 0.3335, 0.0552], ["Ga", 0.6661, 0.666, 0.0553], ["Ga", 0.8332, 0.9996, 0.0559], ["Ga", 0.6663, 0.1668, 0.056], ["Ga", 0.8335, 0.5001, 0.0555], ["Ga", 0.999, 0.8319, 0.0564], ["Ga", 0.9998, 0.3347, 0.0561], ["N", 0.0, 0.5, 0.0697], ["N", 0.1667, 0.8333, 0.0697], ["N", 0.0, 0.0, 0.0697], ["N", 0.1667, 0.3333, 0.0697], ["N", 0.3333, 0.6667, 0.0697], ["N", 0.3333, 0.1667, 0.0697], ["N", 0.5, 0.5, 0.0697], ["N", 0.6667, 0.8333, 0.0697], ["N", 0.5, 0.0, 0.0697], ["N", 0.6667, 0.3333, 0.0697], ["N", 0.8333, 0.6667, 0.0697], ["N", 0.8333, 0.1667, 0.0697], ["Ga", 0.0, 0.5, 0.1118], ["Ga", 0.1667, 0.8333, 0.1118], ["Ga", 0.0, 0.0, 0.1118], ["Ga", 0.1667, 0.3333, 0.1118], ["Ga", 0.3333, 0.6667, 0.1118], ["Ga", 0.3333, 0.1667, 0.1118], ["Ga", 0.5, 0.5, 0.1118], ["Ga", 0.6667, 0.8333, 0.1118], ["Ga", 0.5, 0.0, 0.1118], ["Ga", 0.6667, 0.3333, 0.1118], ["Ga", 0.8333, 0.6667, 0.1118], ["Ga", 0.8333, 0.1667, 0.1118], ["N", 0.1667, 0.6667, 0.1256], ["N", 0.3333, 1.0, 0.1256], ["N", 0.1667, 0.1667, 0.1256], ["N", 0.3333, 0.5, 0.1256], ["N", 0.5, 0.8333, 0.1256], ["N", 0.5, 0.3333, 0.1256], ["N", 0.6667, 0.6667, 0.1256], ["N", 0.8333, 1.0, 0.1256], ["N", 0.6667, 0.1667, 0.1256], ["N", 0.8333, 0.5, 0.1256], ["N", 0.0, 0.8333, 0.1256], ["N", 1.0, 0.3333, 0.1256], ["Ga", 0.1667, 0.6667, 0.1678], ["Ga", 0.3333, 1.0, 0.1678], ["Ga", 0.1667, 0.1667, 0.1678], ["Ga", 0.3333, 0.5, 0.1678], ["Ga", 0.5, 0.8333, 0.1678], ["Ga", 0.5, 0.3333, 0.1678], ["Ga", 0.6667, 0.6667, 0.1678], ["Ga", 0.8333, 1.0, 0.1678], ["Ga", 0.6667, 0.1667, 0.1678], ["Ga", 0.8333, 0.5, 0.1678], ["Ga", 0.0, 0.8333, 0.1678], ["Ga", 1.0, 0.3333, 0.1678], ["N", 0.0, 0.5, 0.1815], ["N", 0.1667, 0.8333, 0.1815], ["N", 0.0, 0.0, 0.1815], ["N", 0.1667, 0.3333, 0.1815], ["N", 0.3333, 0.6667, 0.1815], ["N", 0.3333, 0.1667, 0.1815], ["N", 0.5, 0.5, 0.1815], ["N", 0.6667, 0.8333, 0.1815], ["N", 0.5, 0.0, 0.1815], ["N", 0.6667, 0.3333, 0.1815], ["N", 0.8333, 0.6667, 0.1815], ["N", 0.8333, 0.1667, 0.1815], ["Ga", 0.0, 0.5, 0.2237], ["Ga", 0.1667, 0.8333, 0.2237], ["Ga", 0.0, 0.0, 0.2237], ["Ga", 0.1667, 0.3333, 0.2237], ["Ga", 0.3333, 0.6667, 0.2237], ["Ga", 0.3333, 0.1667, 0.2237], ["Ga", 0.5, 0.5, 0.2237], ["Ga", 0.6667, 0.8333, 0.2237], ["Ga", 0.5, 0.0, 0.2237], ["Ga", 0.6667, 0.3333, 0.2237], ["Ga", 0.8333, 0.6667, 0.2237], ["Ga", 0.8333, 0.1667, 0.2237], ["N", 0.1667, 0.6667, 0.2375], ["N", 0.3333, 1.0, 0.2375], ["N", 0.1667, 0.1667, 0.2375], ["N", 0.3333, 0.5, 0.2375], ["N", 0.5, 0.8333, 0.2375], ["N", 0.5, 0.3333, 0.2375], ["N", 0.6667, 0.6667, 0.2375], ["N", 0.8333, 1.0, 0.2375], ["N", 0.6667, 0.1667, 0.2375], ["N", 0.8333, 0.5, 0.2375], ["N", 0.0, 0.8333, 0.2375], ["N", 1.0, 0.3333, 0.2375], ["H", 0.3333, 1.0, 0.2594], ["H", 0.1667, 0.1667, 0.2594], ["H", 0.3333, 0.5, 0.2594], ["H", 0.5, 0.8333, 0.2594], ["H", 0.6667, 0.6667, 0.2594], ["H", 0.6667, 0.1667, 0.2594], ["H", 0.8333, 0.5, 0.2594], ["H", 0.0, 0.8333, 0.2594], ["H", 1.0, 0.3333, 0.2594], ["O", 0.8132, 0.4146, 0.7074], ["O", 0.6537, 0.1002, 0.7442], ["O", 0.2656, 0.1794, 0.7231], ["Hf", 0.9429, 0.6114, 0.7323], ["N", 0.128, 0.9648, 0.9084], ["N", 0.481, 0.7149, 0.896], ["Si", 0.5089, 0.3638, 0.6552], ["Hf", 0.5872, 0.1383, 0.8236], ["N", 0.3767, 0.016, 0.7523], ["Hf", 0.8516, 0.5005, 0.6648], ["Si", 0.4207, 0.2605, 0.7107], ["N", 0.0087, 0.9758, 0.9612], ["Hf", 0.0358, 0.3263, 0.9382], ["Hf", 0.379, 0.1839, 0.7719], ["N", 0.3067, 0.6817, 0.9584], ["O", 0.3664, 0.3152, 0.8063], ["O", 0.0897, 0.3255, 0.8252], ["Hf", 0.8498, 0.9932, 0.9438], ["Si", 0.5706, 0.5106, 0.7235], ["Hf", 0.7044, 0.728, 0.8769], ["N", 0.3749, 0.1995, 0.6473], ["O", 0.496, 0.1925, 0.8558], ["O", 0.826, 0.4464, 0.762], ["Hf", 0.5138, 0.8098, 0.8154], ["O", 0.7404, 0.6275, 0.7257], ["Hf", 0.8256, 0.8408, 0.801], ["O", 0.5183, 0.0272, 0.9605], ["N", 0.4841, 0.4132, 0.6909], ["O", 0.6297, 0.8447, 0.6489], ["O", 0.1574, 0.8303, 0.9591], ["O", 0.8312, 0.1449, 0.6476], ["Hf", 0.5358, 0.4973, 0.8187], ["O", 0.9427, 0.9542, 0.6429], ["Hf", 0.1692, 0.8293, 0.8155], ["O", 0.545, 0.9887, 0.7933], ["O", 0.2575, 0.6194, 0.8573], ["O", 0.8804, 0.8926, 0.7578], ["O", 0.0651, 0.8138, 0.7459], ["O", 0.1414, 0.6389, 0.7328], ["O", 0.9849, 0.4826, 0.6429], ["O", 0.4826, 0.486, 0.6404], ["O", 0.174, 0.3223, 0.9634], ["O", 0.7259, 0.6262, 0.7994], ["O", 0.7759, 0.5863, 0.8968], ["O", 0.689, 0.4327, 0.8365], ["Si", 0.1631, 0.6811, 0.9444], ["Hf", 0.6767, 0.286, 0.7363], ["Hf", 0.6142, 0.386, 0.8773], ["N", 0.3891, 0.8494, 0.6904], ["O", 0.9721, 0.6769, 0.692], ["N", 0.4721, 0.5054, 0.956], ["Hf", 0.3581, 0.5334, 0.8756], ["O", 0.6823, 0.8007, 0.8377], ["Hf", 0.0174, 0.8499, 0.6673], ["O", 0.1654, 0.1265, 0.8579], ["N", 0.2057, 0.8655, 0.8589], ["O", 0.2518, 0.419, 0.9095], ["O", 0.0291, 0.9008, 0.811], ["O", 0.2967, 0.0493, 0.81], ["O", 0.181, 0.8912, 0.6427], ["N", 0.8058, 0.2554, 0.82], ["Hf", 0.1856, 0.542, 0.8129], ["Hf", 0.4832, 0.6906, 0.9413], ["O", 0.1717, 0.3416, 0.6437], ["O", 0.1901, 0.9443, 0.698], ["Hf", 0.8288, 0.4496, 0.806], ["O", 0.9092, 0.8268, 0.8653], ["N", 0.5256, 0.3499, 0.7412], ["O", 0.2458, 0.4789, 0.7042], ["O", 0.8717, 0.6781, 0.644], ["Hf", 0.6826, 0.7987, 0.739], ["O", 0.422, 0.2678, 0.9034], ["Si", 0.5071, 0.9809, 0.7585], ["O", 0.4124, 0.0024, 0.9014], ["Si", 0.15, 0.9793, 0.9457], ["N", 0.6581, 0.8419, 0.9596], ["N", 0.3095, 0.1334, 0.9556], ["O", 0.8693, 0.1805, 0.9615], ["Si", 0.9224, 0.2009, 0.828], ["N", 0.998, 0.1614, 0.9156], ["O", 0.7028, 0.9171, 0.7067], ["Hf", 0.3509, 0.8133, 0.8817], ["N", 0.3547, 0.6662, 0.6454], ["O", 0.6914, 0.3107, 0.9067], ["O", 0.9586, 0.9564, 0.6976], ["O", 0.4393, 0.8168, 0.748], ["N", 0.5021, 0.6035, 0.7368], ["Hf", 0.0757, 0.9908, 0.7332], ["N", 0.0064, 0.5165, 0.9533], ["Hf", 0.3683, 0.0255, 0.6663], ["Hf", 0.3327, 0.3308, 0.9372], ["O", 0.7937, 0.8928, 0.9043], ["O", 0.933, 0.074, 0.8095], ["O", 0.8906, 0.1304, 0.8596], ["O", 0.2145, 0.4959, 0.7739], ["O", 0.3075, 0.7592, 0.8063], ["Hf", 0.3179, 0.4865, 0.665], ["N", 0.6482, 0.3354, 0.9603], ["O", 0.6486, 0.8293, 0.7824], ["O", 0.1615, 0.1144, 0.7707], ["O", 0.4169, 0.5922, 0.8196], ["N", 0.5325, 0.5171, 0.8639], ["Hf", 0.3082, 0.5916, 0.7384], ["N", 0.484, 0.9762, 0.6418], ["O", 0.5065, 0.9336, 0.8473], ["N", 0.1643, 0.7079, 0.9084], ["O", 0.5775, 0.2479, 0.79], ["N", 0.664, 0.3815, 0.6456], ["N", 0.0278, 0.5981, 0.814], ["Hf", 0.519, 0.1652, 0.9359], ["Hf", 0.9773, 0.043, 0.882], ["Hf", 0.2701, 0.8468, 0.7225], ["O", 0.495, 0.173, 0.6999], ["Hf", 0.1489, 0.129, 0.8131], ["O", 0.8259, 0.6474, 0.9599], ["Hf", 0.809, 0.9863, 0.6689], ["Hf", 0.0434, 0.7777, 0.8878], ["Si", 0.4605, 0.8294, 0.6585], ["Hf", 0.3079, 0.0776, 0.8768], ["Hf", 0.802, 0.4902, 0.9379]]}, "structure_after_r2scan": {"lattice_angstrom": [[9.567, 5.524, 0.0], [-9.567, 5.524, 0.0], [0.0, 0.0, 46.444]], "sites_fractional": [["Ga", 0.0019, 0.4989, 0.6035], ["Ga", 0.1726, 0.8411, 0.6029], ["Ga", 0.9945, 0.9965, 0.6036], ["Ga", 0.1652, 0.3317, 0.6043], ["Ga", 0.3348, 0.6656, 0.6049], ["Ga", 0.3378, 0.1714, 0.6061], ["Ga", 0.4986, 0.5011, 0.6005], ["Ga", 0.6608, 0.8344, 0.6051], ["Ga", 0.5026, 0.002, 0.6023], ["Ga", 0.6679, 0.3388, 0.6051], ["Ga", 0.8379, 0.6677, 0.6043], ["Ga", 0.8338, 0.1682, 0.6075], ["N", 0.1688, 0.67, 0.5913], ["N", 0.3366, 0.0065, 0.5894], ["N", 0.1653, 0.1632, 0.5918], ["N", 0.3304, 0.4989, 0.5892], ["N", 0.4995, 0.8316, 0.5891], ["N", 0.5011, 0.335, 0.5891], ["N", 0.6705, 0.6716, 0.5919], ["N", 0.8289, 0.9997, 0.5912], ["N", 0.6716, 0.1728, 0.5914], ["N", 0.8359, 0.5023, 0.5899], ["N", 0.0017, 0.8345, 0.59], ["N", 0.9986, 0.3302, 0.5907], ["Ga", 0.1673, 0.6672, 0.5487], ["Ga", 0.334, 0.0016, 0.548], ["Ga", 0.1673, 0.1664, 0.549], ["Ga", 0.3321, 0.4999, 0.5478], ["Ga", 0.4999, 0.8327, 0.5479], ["Ga", 0.5001, 0.3323, 0.5479], ["Ga", 0.6681, 0.6684, 0.5486], ["Ga", 0.8322, 0.0004, 0.5488], ["Ga", 0.6684, 0.1684, 0.5491], ["Ga", 0.8333, 0.4999, 0.5483], ["Ga", 0.0003, 0.8334, 0.5481], ["Ga", 0.9992, 0.332, 0.5487], ["N", 0.0, 0.5, 0.5344], ["N", 0.1667, 0.8333, 0.5344], ["N", 0.0, 0.0, 0.5344], ["N", 0.1667, 0.3333, 0.5344], ["N", 0.3333, 0.6667, 0.5344], ["N", 0.3333, 0.1667, 0.5344], ["N", 0.5, 0.5, 0.5344], ["N", 0.6667, 0.8333, 0.5344], ["N", 0.5, 0.0, 0.5344], ["N", 0.6667, 0.3333, 0.5344], ["N", 0.8333, 0.6667, 0.5344], ["N", 0.8333, 0.1667, 0.5344], ["Ga", 0.0, 0.5, 0.4923], ["Ga", 0.1667, 0.8333, 0.4923], ["Ga", 0.0, 0.0, 0.4923], ["Ga", 0.1667, 0.3333, 0.4923], ["Ga", 0.3333, 0.6667, 0.4923], ["Ga", 0.3333, 0.1667, 0.4923], ["Ga", 0.5, 0.5, 0.4923], ["Ga", 0.6667, 0.8333, 0.4923], ["Ga", 0.5, 0.0, 0.4923], ["Ga", 0.6667, 0.3333, 0.4923], ["Ga", 0.8333, 0.6667, 0.4923], ["Ga", 0.8333, 0.1667, 0.4923], ["N", 0.1667, 0.6667, 0.4785], ["N", 0.3333, 1.0, 0.4785], ["N", 0.1667, 0.1667, 0.4785], ["N", 0.3333, 0.5, 0.4785], ["N", 0.5, 0.8333, 0.4785], ["N", 0.5, 0.3333, 0.4785], ["N", 0.6667, 0.6667, 0.4785], ["N", 0.8333, 1.0, 0.4785], ["N", 0.6667, 0.1667, 0.4785], ["N", 0.8333, 0.5, 0.4785], ["N", 0.0, 0.8333, 0.4785], ["N", 1.0, 0.3333, 0.4785], ["Ga", 0.1667, 0.6667, 0.4364], ["Ga", 0.3333, 1.0, 0.4364], ["Ga", 0.1667, 0.1667, 0.4364], ["Ga", 0.3333, 0.5, 0.4364], ["Ga", 0.5, 0.8333, 0.4364], ["Ga", 0.5, 0.3333, 0.4364], ["Ga", 0.6667, 0.6667, 0.4364], ["Ga", 0.8333, 1.0, 0.4364], ["Ga", 0.6667, 0.1667, 0.4364], ["Ga", 0.8333, 0.5, 0.4364], ["Ga", 0.0, 0.8333, 0.4364], ["Ga", 1.0, 0.3333, 0.4364], ["N", 0.0, 0.5, 0.4226], ["N", 0.1667, 0.8333, 0.4226], ["N", 0.0, 0.0, 0.4226], ["N", 0.1667, 0.3333, 0.4226], ["N", 0.3333, 0.6667, 0.4226], ["N", 0.3333, 0.1667, 0.4226], ["N", 0.5, 0.5, 0.4226], ["N", 0.6667, 0.8333, 0.4226], ["N", 0.5, 0.0, 0.4226], ["N", 0.6667, 0.3333, 0.4226], ["N", 0.8333, 0.6667, 0.4226], ["N", 0.8333, 0.1667, 0.4226], ["Ga", 0.0, 0.5, 0.3804], ["Ga", 0.1667, 0.8333, 0.3804], ["Ga", 0.0, 0.0, 0.3804], ["Ga", 0.1667, 0.3333, 0.3804], ["Ga", 0.3333, 0.6667, 0.3804], ["Ga", 0.3333, 0.1667, 0.3804], ["Ga", 0.5, 0.5, 0.3804], ["Ga", 0.6667, 0.8333, 0.3804], ["Ga", 0.5, 0.0, 0.3804], ["Ga", 0.6667, 0.3333, 0.3804], ["Ga", 0.8333, 0.6667, 0.3804], ["Ga", 0.8333, 0.1667, 0.3804], ["N", 0.1667, 0.6667, 0.3666], ["N", 0.3333, 1.0, 0.3666], ["N", 0.1667, 0.1667, 0.3666], ["N", 0.3333, 0.5, 0.3666], ["N", 0.5, 0.8333, 0.3666], ["N", 0.5, 0.3333, 0.3666], ["N", 0.6667, 0.6667, 0.3666], ["N", 0.8333, 1.0, 0.3666], ["N", 0.6667, 0.1667, 0.3666], ["N", 0.8333, 0.5, 0.3666], ["N", 0.0, 0.8333, 0.3666], ["N", 1.0, 0.3333, 0.3666], ["H", 0.3333, 1.0, 0.3447], ["H", 0.1667, 0.1667, 0.3447], ["H", 0.3333, 0.5, 0.3447], ["H", 0.5, 0.8333, 0.3447], ["H", 0.6667, 0.6667, 0.3447], ["H", 0.6667, 0.1667, 0.3447], ["H", 0.8333, 0.5, 0.3447], ["H", 0.0, 0.8333, 0.3447], ["H", 1.0, 0.3333, 0.3447], ["Ga", 0.9977, 0.5006, 0.9979], ["Ga", 0.1651, 0.8321, 0.0018], ["Ga", 0.0028, 0.9962, 0.0009], ["Ga", 0.1703, 0.333, 0.0038], ["Ga", 0.3286, 0.668, 0.9993], ["Ga", 0.3311, 0.1608, 0.9984], ["Ga", 0.5002, 0.5007, 0.9975], ["Ga", 0.6639, 0.8316, 0.9994], ["Ga", 0.503, 0.9993, 0.9996], ["Ga", 0.6631, 0.3325, 0.0001], ["Ga", 0.8315, 0.6653, 0.9991], ["Ga", 0.8348, 0.1686, 0.0015], ["N", 0.162, 0.6644, 0.0137], ["N", 0.3338, 0.9979, 0.0135], ["N", 0.1682, 0.1641, 0.0146], ["N", 0.3354, 0.504, 0.0138], ["N", 0.4975, 0.8319, 0.0139], ["N", 0.4937, 0.3312, 0.0131], ["N", 0.6655, 0.6648, 0.0132], ["N", 0.8349, 0.9998, 0.0134], ["N", 0.6683, 0.1671, 0.0141], ["N", 0.8333, 0.4986, 0.0136], ["N", 0.9983, 0.8284, 0.0147], ["N", 0.0025, 0.3373, 0.0135], ["Ga", 0.1659, 0.6658, 0.0559], ["Ga", 0.334, 0.0004, 0.0557], ["Ga", 0.1674, 0.1657, 0.0563], ["Ga", 0.3353, 0.5019, 0.0558], ["Ga", 0.4997, 0.8333, 0.0557], ["Ga", 0.4986, 0.3334, 0.0552], ["Ga", 0.6663, 0.666, 0.0553], ["Ga", 0.8332, 0.9994, 0.0558], ["Ga", 0.6665, 0.1668, 0.0559], ["Ga", 0.8337, 0.5001, 0.0554], ["Ga", 0.9991, 0.8319, 0.0563], ["Ga", 0.0, 0.3347, 0.056], ["N", 0.0, 0.5, 0.0697], ["N", 0.1667, 0.8333, 0.0697], ["N", 0.0, 0.0, 0.0697], ["N", 0.1667, 0.3333, 0.0697], ["N", 0.3333, 0.6667, 0.0697], ["N", 0.3333, 0.1667, 0.0697], ["N", 0.5, 0.5, 0.0697], ["N", 0.6667, 0.8333, 0.0697], ["N", 0.5, 0.0, 0.0697], ["N", 0.6667, 0.3333, 0.0697], ["N", 0.8333, 0.6667, 0.0697], ["N", 0.8333, 0.1667, 0.0697], ["Ga", 0.0, 0.5, 0.1118], ["Ga", 0.1667, 0.8333, 0.1118], ["Ga", 0.0, 0.0, 0.1118], ["Ga", 0.1667, 0.3333, 0.1118], ["Ga", 0.3333, 0.6667, 0.1118], ["Ga", 0.3333, 0.1667, 0.1118], ["Ga", 0.5, 0.5, 0.1118], ["Ga", 0.6667, 0.8333, 0.1118], ["Ga", 0.5, 0.0, 0.1118], ["Ga", 0.6667, 0.3333, 0.1118], ["Ga", 0.8333, 0.6667, 0.1118], ["Ga", 0.8333, 0.1667, 0.1118], ["N", 0.1667, 0.6667, 0.1256], ["N", 0.3333, 1.0, 0.1256], ["N", 0.1667, 0.1667, 0.1256], ["N", 0.3333, 0.5, 0.1256], ["N", 0.5, 0.8333, 0.1256], ["N", 0.5, 0.3333, 0.1256], ["N", 0.6667, 0.6667, 0.1256], ["N", 0.8333, 1.0, 0.1256], ["N", 0.6667, 0.1667, 0.1256], ["N", 0.8333, 0.5, 0.1256], ["N", 0.0, 0.8333, 0.1256], ["N", 1.0, 0.3333, 0.1256], ["Ga", 0.1667, 0.6667, 0.1678], ["Ga", 0.3333, 1.0, 0.1678], ["Ga", 0.1667, 0.1667, 0.1678], ["Ga", 0.3333, 0.5, 0.1678], ["Ga", 0.5, 0.8333, 0.1678], ["Ga", 0.5, 0.3333, 0.1678], ["Ga", 0.6667, 0.6667, 0.1678], ["Ga", 0.8333, 1.0, 0.1678], ["Ga", 0.6667, 0.1667, 0.1678], ["Ga", 0.8333, 0.5, 0.1678], ["Ga", 0.0, 0.8333, 0.1678], ["Ga", 1.0, 0.3333, 0.1678], ["N", 0.0, 0.5, 0.1815], ["N", 0.1667, 0.8333, 0.1815], ["N", 0.0, 0.0, 0.1815], ["N", 0.1667, 0.3333, 0.1815], ["N", 0.3333, 0.6667, 0.1815], ["N", 0.3333, 0.1667, 0.1815], ["N", 0.5, 0.5, 0.1815], ["N", 0.6667, 0.8333, 0.1815], ["N", 0.5, 0.0, 0.1815], ["N", 0.6667, 0.3333, 0.1815], ["N", 0.8333, 0.6667, 0.1815], ["N", 0.8333, 0.1667, 0.1815], ["Ga", 0.0, 0.5, 0.2237], ["Ga", 0.1667, 0.8333, 0.2237], ["Ga", 0.0, 0.0, 0.2237], ["Ga", 0.1667, 0.3333, 0.2237], ["Ga", 0.3333, 0.6667, 0.2237], ["Ga", 0.3333, 0.1667, 0.2237], ["Ga", 0.5, 0.5, 0.2237], ["Ga", 0.6667, 0.8333, 0.2237], ["Ga", 0.5, 0.0, 0.2237], ["Ga", 0.6667, 0.3333, 0.2237], ["Ga", 0.8333, 0.6667, 0.2237], ["Ga", 0.8333, 0.1667, 0.2237], ["N", 0.1667, 0.6667, 0.2375], ["N", 0.3333, 1.0, 0.2375], ["N", 0.1667, 0.1667, 0.2375], ["N", 0.3333, 0.5, 0.2375], ["N", 0.5, 0.8333, 0.2375], ["N", 0.5, 0.3333, 0.2375], ["N", 0.6667, 0.6667, 0.2375], ["N", 0.8333, 1.0, 0.2375], ["N", 0.6667, 0.1667, 0.2375], ["N", 0.8333, 0.5, 0.2375], ["N", 0.0, 0.8333, 0.2375], ["N", 1.0, 0.3333, 0.2375], ["H", 0.3333, 1.0, 0.2594], ["H", 0.1667, 0.1667, 0.2594], ["H", 0.3333, 0.5, 0.2594], ["H", 0.5, 0.8333, 0.2594], ["H", 0.6667, 0.6667, 0.2594], ["H", 0.6667, 0.1667, 0.2594], ["H", 0.8333, 0.5, 0.2594], ["H", 0.0, 0.8333, 0.2594], ["H", 1.0, 0.3333, 0.2594], ["O", 0.8191, 0.4096, 0.7076], ["O", 0.6684, 0.0976, 0.7436], ["O", 0.2733, 0.1756, 0.7237], ["Hf", 0.9557, 0.6063, 0.7324], ["N", 0.1318, 0.9634, 0.9078], ["N", 0.4871, 0.7131, 0.8957], ["Si", 0.5129, 0.3611, 0.6553], ["Hf", 0.5813, 0.1295, 0.8226], ["N", 0.3955, 0.0194, 0.7511], ["Hf", 0.8547, 0.4966, 0.6652], ["Si", 0.4288, 0.2574, 0.7112], ["N", 0.0105, 0.9742, 0.9606], ["Hf", 0.0378, 0.3242, 0.938], ["Hf", 0.39, 0.1779, 0.7727], ["N", 0.3098, 0.6798, 0.9581], ["O", 0.3744, 0.3115, 0.8073], ["O", 0.0946, 0.3144, 0.8235], ["Hf", 0.8514, 0.9912, 0.9432], ["Si", 0.5782, 0.5062, 0.7236], ["Hf", 0.7134, 0.7255, 0.877], ["N", 0.3796, 0.1969, 0.6468], ["O", 0.5022, 0.1903, 0.8564], ["O", 0.8389, 0.4445, 0.7621], ["Hf", 0.5235, 0.8044, 0.8149], ["O", 0.7479, 0.6241, 0.7256], ["Hf", 0.84, 0.8384, 0.8014], ["O", 0.5186, 0.026, 0.9607], ["N", 0.4904, 0.4093, 0.691], ["O", 0.6354, 0.8445, 0.6485], ["O", 0.1601, 0.8289, 0.9589], ["O", 0.8344, 0.1406, 0.6473], ["Hf", 0.5466, 0.4956, 0.8192], ["O", 0.9463, 0.9502, 0.6431], ["Hf", 0.1844, 0.8353, 0.8153], ["O", 0.561, 0.9845, 0.7925], ["O", 0.262, 0.616, 0.8571], ["O", 0.8935, 0.8881, 0.7584], ["O", 0.0763, 0.8089, 0.7459], ["O", 0.1529, 0.6348, 0.732], ["O", 0.9858, 0.4793, 0.6427], ["O", 0.4852, 0.4827, 0.6405], ["O", 0.1768, 0.321, 0.9632], ["O", 0.7414, 0.6214, 0.7999], ["O", 0.7896, 0.5879, 0.8964], ["O", 0.6928, 0.4292, 0.837], ["Si", 0.1655, 0.6789, 0.9441], ["Hf", 0.6859, 0.2829, 0.7374], ["Hf", 0.6191, 0.3815, 0.8775], ["N", 0.3985, 0.8476, 0.6901], ["O", 0.9785, 0.6723, 0.6921], ["N", 0.4743, 0.5033, 0.956], ["Hf", 0.3657, 0.5323, 0.8751], ["O", 0.6896, 0.795, 0.8375], ["Hf", 0.0226, 0.8459, 0.6679], ["O", 0.1736, 0.1241, 0.8565], ["N", 0.213, 0.8641, 0.8591], ["O", 0.2582, 0.416, 0.9088], ["O", 0.0483, 0.9107, 0.8112], ["O", 0.3408, 0.0415, 0.8097], ["O", 0.1843, 0.8905, 0.6425], ["N", 0.8084, 0.2535, 0.82], ["Hf", 0.1914, 0.5431, 0.8129], ["Hf", 0.4849, 0.6868, 0.9409], ["O", 0.1764, 0.3415, 0.6435], ["O", 0.1984, 0.9394, 0.6983], ["Hf", 0.8335, 0.4496, 0.8061], ["O", 0.9165, 0.8262, 0.8643], ["N", 0.5337, 0.3467, 0.7413], ["O", 0.2527, 0.4713, 0.7048], ["O", 0.8765, 0.676, 0.6442], ["Hf", 0.6959, 0.7927, 0.739], ["O", 0.4263, 0.2641, 0.9037], ["Si", 0.5216, 0.9783, 0.758], ["O", 0.4198, 0.0003, 0.9013], ["Si", 0.1526, 0.9774, 0.9453], ["N", 0.659, 0.8392, 0.9589], ["N", 0.311, 0.1319, 0.9555], ["O", 0.8732, 0.1792, 0.9612], ["Si", 0.9216, 0.1961, 0.8271], ["N", 1.0, 0.161, 0.915], ["O", 0.7111, 0.9081, 0.7066], ["Hf", 0.3605, 0.8139, 0.8814], ["N", 0.3603, 0.6631, 0.6452], ["O", 0.6981, 0.3099, 0.9071], ["O", 0.9687, 0.9541, 0.6983], ["O", 0.447, 0.8128, 0.7479], ["N", 0.5114, 0.601, 0.7367], ["Hf", 0.0863, 0.987, 0.7336], ["N", 0.01, 0.5155, 0.9536], ["Hf", 0.3732, 0.0243, 0.6663], ["Hf", 0.335, 0.3287, 0.9372], ["O", 0.8016, 0.8927, 0.904], ["O", 0.9325, 0.0716, 0.8076], ["O", 0.8991, 0.1244, 0.8584], ["O", 0.2226, 0.4909, 0.7745], ["O", 0.3164, 0.754, 0.8055], ["Hf", 0.3224, 0.4837, 0.6651], ["N", 0.653, 0.3345, 0.9601], ["O", 0.6587, 0.8187, 0.7824], ["O", 0.1758, 0.1089, 0.7725], ["O", 0.4244, 0.5873, 0.8206], ["N", 0.5409, 0.5158, 0.8644], ["Hf", 0.3159, 0.5846, 0.7388], ["N", 0.4861, 0.9724, 0.6414], ["O", 0.5097, 0.9268, 0.8468], ["N", 0.1668, 0.7037, 0.9081], ["O", 0.5942, 0.2523, 0.789], ["N", 0.6685, 0.3817, 0.6452], ["N", 0.0355, 0.5982, 0.8135], ["Hf", 0.5226, 0.164, 0.9358], ["Hf", 0.9855, 0.0406, 0.8819], ["Hf", 0.2826, 0.844, 0.7226], ["O", 0.5012, 0.1704, 0.6991], ["Hf", 0.1494, 0.1478, 0.8129], ["O", 0.8285, 0.6452, 0.9598], ["Hf", 0.8155, 0.9845, 0.669], ["Hf", 0.0483, 0.773, 0.8872], ["Si", 0.4666, 0.8273, 0.6582], ["Hf", 0.3137, 0.0766, 0.8767], ["Hf", 0.8077, 0.4899, 0.9377]]}, "definitions": "The barrier for holes is the channel's valence edge less the insulator's, and that for electrons is the insulator's conduction edge less the channel's. By our own rule, the glass's valence edge passes over one filled level for every 20 anions, which in oxides usually puts it 0.2 to 0.7 eV under the highest, and with nitrogen can put it further. Its conduction edge passes over up to as many empty levels that are spread over fewer than ten atoms.", "run_times": ["r²SCAN and HSE06 on the channel's crystal (4 atoms): 11 s on 16 vCPUs (Intel Xeon).", "melt, quench and vibrations of the glass with PET-MAD, 6 runs (107 atoms): 1,680 to 2,233 s each on 4 vCPUs (AMD EPYC).", "r²SCAN relaxation of the glass in the DFT code, 6 runs (107 atoms): 261 to 727 s each on 16 vCPUs (AMD EPYC, Intel Xeon).", "levels of the glass in the DFT code, once with HSE06 and twice with dielectric-dependent PBE0, 6 runs (107 atoms): 474 to 997 s each on 16 vCPUs (AMD EPYC, Intel Xeon).", "melt and quench of the insulator on the channel with PET-MAD, 10 runs (288 atoms): 1,169 to 2,552 s each on 16 vCPUs (AMD EPYC).", "r²SCAN relaxation of the stack in the DFT code, 10 runs (378 atoms): 394 to 1,116 s each on 16 vCPUs (AMD EPYC, Intel Xeon)."]}